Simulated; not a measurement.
{"material": "amorphous Zn₆₅Ga₃₅ oxide", "nominal_atomic_percent": {"Ga": 16.09, "O": 54.02, "Zn": 29.89}, "how_its_cells_were_made": "The learned potential PET-MAD-S 1.6 cooled 6 melts of about 100 atoms (starting temperature 2800 to 3100 K) at 62 to 200 K/ps, with its pressure corrected to DFT's, to 45% of their starting temperature, and then to 300 K in a few ps. VASP, in r²SCAN+rVV10 without spin, then relaxed each glass's atoms and volume at 0 K. Springs kept the hot anions from pairing. So fast a quench leaves more disorder than a real glass has, and the composition may really crystallise or unmix.", "cell": "Number 5 of 6. One cell's values scatter about the glass's.", "atoms_in_the_cell": {"Ga": 16, "O": 54, "Zn": 30}, "structure": {"method": "A learned potential's quench, last relaxed in r²SCAN+rVV10 by our DFT code.", "cubic_cell_side_angstrom": 10.742, "positions_angstrom": {"Ga": [[0.68, 5.62, 2.82], [5.58, 8.22, 6.87], [3.45, 9.32, 3.71], [8.7, 7.18, 9.02], [1.64, 5.05, 10.5], [4.56, 8.7, 9.28], [8.03, 6.48, 6.23], [1.34, 9.84, 1.14], [6.3, 10.63, 0.32], [0.22, 8.83, 3.93], [9.7, 4.42, 9.37], [6.37, 4.11, 4.94], [4.05, 3.38, 9.8], [0.43, 6.19, 6.99], [3.0, 2.09, 4.12], [7.78, 1.07, 5.07]], "O": [[4.67, 7.19, 8.16], [7.52, 6.25, 7.97], [1.12, 1.39, 7.38], [8.53, 4.07, 0.04], [2.84, 9.12, 1.86], [5.93, 9.37, 8.27], [3.24, 3.91, 8.21], [3.67, 0.36, 4.2], [6.57, 2.35, 4.45], [9.33, 1.9, 5.71], [5.0, 5.14, 4.26], [4.34, 1.05, 7.34], [8.65, 3.37, 8.25], [9.76, 7.0, 5.96], [2.31, 6.15, 6.43], [2.3, 6.48, 9.62], [6.96, 3.94, 2.31], [0.95, 8.08, 7.45], [9.97, 4.53, 3.33], [9.72, 1.11, 9.5], [7.46, 7.38, 2.86], [5.05, 8.5, 3.26], [4.18, 8.95, 5.89], [8.48, 7.02, 0.08], [5.76, 4.05, 9.83], [3.14, 3.22, 5.55], [0.26, 8.93, 10.69], [2.36, 5.37, 3.3], [1.61, 0.94, 1.0], [5.4, 0.75, 1.61], [2.94, 9.54, 9.32], [6.72, 0.12, 6.19], [6.82, 7.74, 5.62], [6.75, 1.03, 9.71], [8.0, 5.04, 5.06], [5.93, 4.03, 6.71], [10.23, 6.08, 8.74], [3.67, 1.62, 9.97], [1.17, 1.89, 4.21], [8.0, 9.88, 0.7], [0.21, 4.36, 6.58], [1.95, 8.55, 4.43], [10.29, 9.87, 5.29], [9.65, 1.83, 1.59], [5.05, 6.14, 1.46], [5.51, 8.86, 0.18], [3.88, 2.73, 2.64], [0.05, 10.06, 2.52], [0.6, 3.65, 9.77], [10.42, 7.28, 3.01], [3.06, 4.14, 0.43], [8.96, 8.88, 8.44], [0.46, 5.72, 1.0], [7.84, 10.6, 3.68]], "Zn": [[0.45, 1.4, 2.62], [1.73, 3.25, 7.05], [3.37, 5.84, 8.1], [4.26, 7.91, 1.41], [8.9, 0.07, 2.14], [6.88, 4.4, 8.29], [5.7, 6.61, 3.33], [3.17, 5.14, 5.04], [2.48, 8.16, 6.28], [7.2, 8.04, 1.04], [4.81, 0.1, 5.73], [8.84, 3.58, 1.93], [9.9, 1.93, 7.7], [9.31, 10.03, 9.92], [2.82, 0.62, 8.51], [6.43, 4.83, 0.69], [10.2, 7.38, 0.91], [1.49, 8.2, 9.29], [9.73, 3.8, 5.21], [5.92, 2.29, 2.62], [0.42, 0.8, 5.61], [8.74, 6.13, 3.48], [6.88, 8.99, 4.03], [3.8, 4.69, 2.16], [9.98, 8.88, 6.85], [6.2, 0.52, 8.0], [3.58, 1.4, 1.13], [4.49, 2.89, 6.95], [8.08, 2.32, 9.97], [0.32, 1.93, 10.63]]}}, "density": {"method": "The volume that VASP's r²SCAN+rVV10 gave after the learned potential's quench.", "known_error": "It was 4% from the measured density (root mean square) in 45 oxide glasses and dense films.", "g_per_cm3": 5.28}, "thermal_conductivity": {"method": "Calculated by the harmonic theory of Allen and Feldman, in r²SCAN+rVV10 without spin, by our plane-wave PAW DFT code. That relaxed the cell's atoms again at its volume, to 0.003 eV/Å, and found its force constants by perturbation theory, at 500 eV and Γ. They were interpolated to 4×4×4 wavevectors, with the long-ranged forces of the Born charges. A mode's diffusivity sums its couplings to the others by the heat flux, and we gave that sum's delta function a Gaussian's standard deviation of 0.99 meV, which is four spacings of the lower half of the modes. The modes have Bose–Einstein statistics, and the structure is frozen at every temperature. Anharmonicity, the long free paths of sound waves, any electrons' heat and a film's interfaces are left out.", "known_error": "It usually reads low, and it failed its check on films. For about 55 bulk oxide glasses at room temperature, it gave a median 0.8 of the measured value, and 0.65 to 1.1 for eight in ten. About a quarter of those were measured as diffusivities, which we multiplied by our own heat capacities. For 19 oxide and nitride films the median was 0.8 too, but that range was 0.5 to 1.6, and it predicted the changes between one laboratory's films no better than assuming none. In–Zn and In–Ga–Zn oxides read 0.45 to 0.75, and no oxide of Hf or Zr could be checked. Other temperatures are nearly unchecked, and the cold values can be much lower still, as Si₃N₄'s was at 100 K.", "at_300_k_w_per_m_k": 0.712, "along_x_y_and_z_at_300_k_w_per_m_k": [0.687, 0.722, 0.726], "by_temperature_w_per_m_k": {"100 K": 0.439, "150 K": 0.553, "200 K": 0.627, "250 K": 0.677, "300 K": 0.712, "400 K": 0.754, "500 K": 0.778, "600 K": 0.792}}, "dielectric_response": {"method": "Perturbation theory in r²SCAN+rVV10 by our DFT code, on a shifted 2×2×2 mesh, with the ions' part from the harmonic modes at Γ. One soft mode can dominate that part in a cell.", "known_error": "These weren't themselves checked against measurements. In 356 oxide cells both constants were a median 2% above those of a method in VASP, whose static constant erred by about 25% against measured oxides. That one was 1.6 to 1.8 times too high for five of nine films with much La or Zr, and only 0.4 to 0.6 of the four highest measured constants, those of Nb₂O₅, SrTa₂O₆, LaLuO₃ and a bismuth borate.", "electronic_dielectric_constant": 3.86, "static_dielectric_constant": 11.2, "mean_born_charges_e": {"Ga": 2.79, "O": -1.98, "Zn": 2.07}}, "notes_on_the_results": {"remarks": ["1 of the 6 melts showed Bragg peaks at first, and ended amorphous only when cooled again, faster."]}, "run_times": ["r²SCAN+rVV10 relaxation, perturbation theory with a field and Allen–Feldman sums in our DFT code (100 atoms): 683 s on 16 vCPUs (AMD EPYC)."]}